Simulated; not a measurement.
{"formula": "HfTi4Se10", "space_group": "P-3m1", "property": "orbital make-up of the electronic states", "method": {"name": "r²SCAN+rVV10, with Löwdin's projections of the states", "program": "our DFT code", "known_error": "In our tests on 61 crystals, our DFT code and VASP agreed within 0.05 eV on a centre and 1 point on a share nine times in ten, but another choice of orbitals often changes a share by 10 to 60% of itself, and typically moves a centre by 0.1 eV, or by 0.3 for an early metal's d and 0.7 for a metal's p."}, "notes": ["Our DFT code projects the states on free atoms' orbitals, made orthogonal by Löwdin's method, and our own script averages over energy, so counts and shares are approximate.", "A shell's centre is the mean energy of the middle 80% of its filled states, over all its element's atoms, and its marks are the means around their 10% and 90% points. Its count includes its share of the bonds, so a formally empty shell has one too.", "Energies are from the Fermi level, and states are counted down to −17 eV. A shell may have gaps between its marks, so its centre is a mean and needn't be a level. Weight in a distant band can pull a mark far out, and the centre too.", "Densities of states are of both spins, and are converged to about 5%, except beside narrow peaks and in dips. Those at the Fermi level are averaged over about 0.1 eV, so beside a steep edge they take in its tail.", "The rest of the states lies in shells that aren't named, such as most elements' outer s, or in no orbital, as between the atoms. Most metals' empty p shells aren't projected on, so their neighbours' counts and shares take in part of that weight.", "These states are calculated without spin–orbit coupling, which would split Hf 5d and Se 4p."], "caution": "The crystal's structure or ground state is in some doubt; see the notes after the results.", "values": {"filled_shells": {"Hf 5d": {"electrons_per_atom": 2.8, "centre_eV": null, "lower_mark_eV": null, "upper_mark_eV": -1.9}, "Ti 3d": {"electrons_per_atom": 2.6, "centre_eV": -3.01, "lower_mark_eV": null, "upper_mark_eV": -1.5}, "Se 4p": {"electrons_per_atom": 4.5, "centre_eV": -2.99, "lower_mark_eV": -4.7, "upper_mark_eV": -1.3}}, "states_at_the_fermi_level_per_eV_per_atom": 0.12, "mean_states_per_eV_per_atom_in_ranges_from_the_fermi_level": {"−1.5 to 0 eV": 0.33, "−0.3 to 0 eV": 0.1, "0 to 0.3 eV": 0.29, "0 to 1.5 eV": 0.87}, "shares_at_the_fermi_level_percent": {"Ti 3d": 63, "Se 4p": 32, "Hf 5d": 1, "the rest": 3}, "states_at_the_fermi_level_per_eV_per_atom_of_its_element": {"Hf 5d": 0.024, "Ti 3d": 0.28, "Se 4p": 0.057}}, "structure": {"cell": {"a": 3.592, "c": 30.473}, "sites": [["Hf", "1a", 0, 0, 0], ["Ti", "2c", 0, 0, 0.203], ["Ti", "2c", 0, 0, 0.401], ["Se", "2d", "1/3", "2/3", 0.0534], ["Se", "2d", "1/3", "2/3", 0.2522], ["Se", "2d", "1/3", "2/3", 0.4503], ["Se", "2d", "1/3", "2/3", 0.6483], ["Se", "2d", "1/3", "2/3", 0.8464]], "relaxed_in": "r²SCAN+rVV10", "starting_structure": "a calculated one from the Materials Project"}, "ground_state": {"method": "r²SCAN+rVV10", "program": "our DFT code", "energy_above_hull_meV_per_atom": 12, "magnetic_order": "none"}, "notes_on_the_results": {"notes": ["Part of Hf 5d lies far down, among the s bands, which pull its lower mark down to −11.3 eV, and can pull its centre too, which comes out at −3.96 eV, so neither is given as a value.", "Part of Ti 3d lies far down, among the s bands, which pull its lower mark down to −7.1 eV, so that isn't given as a value.", "Within 1.5 eV of the Fermi level the density of states, per eV and atom and averaged over about 0.1 eV, is highest (2.21) at +1.30 eV. Within 1.5 eV of the Fermi level it is lowest (0.085) at −0.05 eV.", "The remaining notes are on the crystal's structure and ground state.", "The ground state's bands, in r²SCAN+rVV10, touch or overlap only slightly, and that functional can close a real gap.", "Spin–orbit coupling takes the ground state's density of states at the Fermi level from 0.12 to 0.14 per eV per atom."]}, "run_times": {"this_property": ["Our DFT code, r²SCAN+rVV10 single point with density of states (15 atoms, 363 k-points, 1,323-point k-mesh for the density of states): 81 s on 16 vCPUs (Intel Xeon)."]}}